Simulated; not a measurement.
{"subject": "Diffusion of one Zn adatom on TiN(111), with a full layer of O in the places of the next N", "series": ["Adatoms on TiN(111), with a full layer of O in the places of the next N, in which the adatom changes"], "substrate": "The cell has Ti₄₈N₃₆O₂₄ and one adatom, in 10.35 × 10.35 Å at 120°, and is 24.7 Å high. The slab was cut from the bulk crystal, with 7 atomic layers, of which 4 are Ti. The lowest 3 are held at the bulk's places. A held layer of O covers its back. Its lattice constants are r²SCAN+rVV10's. The full, ordered layer is an idealised ending. The clean slab was relaxed in each semilocal method, also from one random shake, which found nothing lower by over 0.02 eV.", "method": {"r²SCAN+rVV10": "Plane-wave PAW in the DFT code, with a cutoff of 570 eV (the middle of a smooth one), 3 × 3 k-points centred on Γ, Gaussian smearing of 0.15 eV extrapolated to zero, and a dipole correction. Sites and saddles were run without spin, unless a test of each found a lower magnetic state. Each site and saddle is converged to 0.03 eV/Å on DFT's own forces, and each saddle's DFT curvature along its path is negative or nearly zero, unless a doubt says otherwise. Forces had an SCF tolerance of 1e-6 eV an atom, which is looser than the default. Each energy had the default, and the program's search for lower electronic states.", "rev-vdW-DF2": "Converged in the same way in the same cell, with a cutoff of 510 eV. r²SCAN+rVV10's points didn't give its barriers, so it had a search of its own, from those paths.", "RPBE": "Converged in the same way in the same cell, with a cutoff of 510 eV. r²SCAN+rVV10's points didn't give its barriers, so it had a search of its own, from those paths.", "search": "The learned potential PET-MAD-S v1.6.0 and then PET-OMAD-S v1.0.0, corrected to this case's 51 r²SCAN+rVV10 points, proposed the structures. From 6 unlike places it found 3 sites and traced 5 paths between sites. Exchange with the surface's atoms isn't covered. Every energy here is DFT's, but which sites a saddle joins, and the stability of each point in other directions, rest on that corrected potential.", "left_out": "The energies have no zero-point or thermal part, and no spin–orbit coupling. The cell is neutral, and the surface has no defects but those named."}, "known_errors": ["Against 87 measured barriers on flat faces, mostly of metals, r²SCAN+rVV10's median error is 26% (0.08 eV), more often too high than too low, which misses our mark of 20%. Between cases that share an adatom or a substrate and differ by over 0.1 eV, it has the right order in 169 of 186 pairs, with a mean error of 47% of the mean difference. The measurements have errors too, and those of different laboratories sometimes differ severalfold. Only 9 of them aren't on metals (Ge(001), Si(001), TiO2(110), graphene), and there the median error is 31% (0.09 eV), or 26% in PBEsol.", "Against 26 measured adsorption energies of metal atoms, nearly all on metals, r²SCAN+rVV10's median error is 26% (0.53 eV; always guessing the measured median gives 15%), and it binds too strongly in 21. That misses our mark of 10%.", "A harder search from other starts, begun on another potential, was made for 19 random cases of this sort (4 slower ones, on the less symmetric faces above all, had not ended, and may do worse). It changed 1 of 18 barriers by over 0.03 eV (+0.12 eV), and 3 more had a value in only one of the searches. Rearranged structures are only met by chance, and it met one over 0.1 eV below the usual search's lowest in 4 of those cases. In one its lowest site was 0.1 eV (3%) lower.", "Thicker or wider slabs of this sort weren't tried with an adatom."], "meanings": "An adsorption energy is from the clean slab and the free atom, and is negative where the atom binds. A barrier for hopping is the highest saddle on the lowest route that was found from the adatom's lowest site to a copy of it, less that site's energy. A structure counts as rearranged, and not as a site, if an atom of the slab has left its place, or if the adatom lies over 2 Å below where it would touch the slab from above (by covalent radii).", "doubts": ["Some of these results are doubtful; see the notes after them."], "energies_eV": {"barrier for hopping, in the easiest direction": {"r²SCAN+rVV10": 0.001, "rev-vdW-DF2": 0.01, "RPBE": 0.001}, "adsorption energy": {"r²SCAN+rVV10": -0.158, "rev-vdW-DF2": -0.146, "RPBE": -0.014}}, "agreement_between_methods": ["The barrier for hopping spans 0.009 eV among these 3 methods.", "The adsorption energy spans 0.144 eV among these 3 methods, or 136% of their mean size.", "They agree on the sign of each energy that more than one of them gives."], "rates_per_second": {"about": "At 25, 100, 250 and 400 °C, for crossing one copy of that saddle from the site that its barrier counts from, by transition-state theory with no tunnelling or recrossing. The prefactors haven't been checked against measurements, and an error of 0.1 eV in a barrier changes a rate 49-fold at 25 °C and 5.6-fold at 400 °C.", "hopping, in the easiest direction": {"prefactor": "6.2e12, 7.8e12, 1.1e13, 1.4e13 (assumed to be kT/h, so these rates may be tenfold off or more)", "note": "The barrier is under 3 kT from 25 °C in r²SCAN+rVV10, rev-vdW-DF2 and RPBE. The motion is then no longer by separate hops, and the rate is only a scale.", "r²SCAN+rVV10": "6.0e12, 7.5e12, 1.1e13, 1.4e13", "rev-vdW-DF2": "4.2e12, 5.7e12, 8.7e12, 1.2e13", "RPBE": "6.0e12, 7.5e12, 1.1e13, 1.4e13", "fastest_over_slowest": "1.4, 1.3, 1.2, 1.2"}}, "routes_in_r²SCAN+rVV10": {"barrier for hopping, in the easiest direction": "Routes of this height span the whole plane. On the corrected potential one of them has 2 moves, of 0.9 and 2.1 Å, and advances by (-2.6, -1.5) Å."}, "sites_and_saddles_in_r²SCAN+rVV10": {"lowest site": {"nearest_neighbours_A": "1 O at 3.06, 1 O at 3.26, 1 O at 3.55, 1 Ti at 3.91, 1 O at 4.04", "height_over_the_clean_slab's_outermost_atom_A": 2.76, "most_displaced_atom_of_the_slab": "Ti, by 0.02 Å", "adatom's_Bader_charge_e": 0.08, "adatom's_Hirshfeld_moment_muB": 0.0, "change_in_the_work_function_eV": -0.01, "atoms_around_the_adatom_A": "Zn 0.00 0.00 0.00; O -1.28 0.34 -2.76; O 1.30 -1.16 -2.76; O 1.30 1.83 -2.76; Ti -0.43 -1.16 -3.71; O -1.29 -2.65 -2.76; Ti -0.43 1.83 -3.70"}, "saddle of the hop": {"energy_over_the_lowest_site_eV": 0.001, "nearest_neighbours_A": "1 O at 3.24, 1 O at 3.27, 1 O at 3.31, 1 Ti at 3.74", "height_over_the_clean_slab's_outermost_atom_A": 2.78, "most_displaced_atom_of_the_slab": "Ti, by 0.03 Å", "adatom's_Bader_charge_e": 0.08, "adatom's_Hirshfeld_moment_muB": 0.0, "change_in_the_work_function_eV": -0.02, "adatom's_rough_share_of_the_motion_along_the_path": 0.99, "atoms_around_the_adatom_A": "Zn 0.00 0.00 0.00; O -0.87 -1.42 -2.78; O 1.72 0.07 -2.78; O -0.87 1.57 -2.78; Ti -0.01 0.08 -3.74; O 1.72 -2.91 -2.78"}}, "in_the_other_searches": {"rev-vdW-DF2": {"lowest site": {"nearest_neighbours_A": "1 O at 3.32, 2 O at 3.36, 1 Ti at 4.18, 1 Ti at 4.19, 1 Ti at 4.21", "size_of_the_adatom's_moment_muB": 0.0}, "saddle of the easiest hop": {"nearest_neighbours_A": "1 O at 2.95, 1 O at 3.86, 1 O at 3.91", "size_of_the_adatom's_moment_muB": 0.0}}, "RPBE": {"lowest site": {"nearest_neighbours_A": "1 O at 4.44, 2 O at 4.62, 2 O at 5.35, 2 Ti at 5.41", "size_of_the_adatom's_moment_muB": 0.0}, "saddle of the easiest hop": {"nearest_neighbours_A": "2 O at 4.64, 1 O at 4.88, 1 O at 5.31, 1 Ti at 5.36", "size_of_the_adatom's_moment_muB": 0.0}}}, "clean_surface": {"work_function_eV": {"r²SCAN+rVV10": 5.64, "rev-vdW-DF2": 5.91, "RPBE": 5.61}, "top_layer's_d_band_centre_from_the_Fermi_level_eV": {"r²SCAN+rVV10": {"Ti": 0.68}}}, "free_atom": {"moment_muB": {"r²SCAN+rVV10": 0.0, "rev-vdW-DF2": 0.0, "RPBE": 0.0}}, "notes_on_the_results": {"doubts": ["The search in rev-vdW-DF2 and RPBE ended with a site or path that DFT hadn't converged and that might change a barrier."]}, "run_times": ["r²SCAN+rVV10 relaxation of a clean slab (108 atoms): 578 s on 16 vCPUs (AMD EPYC).", "search for sites and paths on the learned potential PET-MAD-S v1.6.0 (109 atoms): 92 s on 8 vCPUs (AMD EPYC).", "r²SCAN+rVV10 single points that steer the search in the DFT code, 7 runs (109 atoms): 74 to 415 s each on 16 vCPUs (AMD EPYC, AMD EPYC 9755).", "search for sites and paths on the learned potential PET-OMAD-S v1.0.0, corrected to the DFT points so far, 50 runs (109 atoms): 93 to 975 s each on 8 vCPUs (AMD EPYC, Intel Xeon).", "r²SCAN+rVV10 points that settle a minimum, and its search for lower states, in the DFT code, 2 runs (109 atoms): 701 to 1,045 s each on 16 vCPUs (AMD EPYC).", "r²SCAN+rVV10 points that settle a saddle, and its search for lower states, in the DFT code, 6 runs (109 atoms): 401 to 1,866 s each on 16 vCPUs (AMD EPYC, Intel Xeon).", "r²SCAN+rVV10 single point of a clean slab, with the search for lower states, in the DFT code (108 atoms): 621 s on 16 vCPUs (AMD EPYC).", "r²SCAN+rVV10 states of a free atom in the DFT code (1 atoms): 24 s on 8 vCPUs (AMD EPYC).", "r²SCAN+rVV10 single points for the adatom's vibrations in the DFT code, 2 runs (109 atoms): 342 to 522 s each on 16 vCPUs (AMD EPYC, Intel Xeon).", "rev-vdW-DF2 relaxation of a clean slab, 2 runs (108 atoms): 31 to 286 s each on 16 vCPUs (AMD EPYC).", "rev-vdW-DF2 single point of a clean slab, with the search for lower states, in the DFT code (108 atoms): 261 s on 16 vCPUs (AMD EPYC).", "rev-vdW-DF2 states of a free atom in the DFT code (1 atoms): 20 s on 8 vCPUs (AMD EPYC).", "rev-vdW-DF2 points that settle a minimum, and its search for lower states, in the DFT code, 3 runs (109 atoms): 247 to 689 s each on 16 vCPUs (AMD EPYC, Intel Xeon).", "rev-vdW-DF2 points that settle a saddle, and its search for lower states, in the DFT code, 7 runs (109 atoms): 156 to 1,182 s each on 16 vCPUs (AMD EPYC, Intel Xeon).", "rev-vdW-DF2 single points that steer the search in the DFT code, 2 runs (109 atoms): 64 to 233 s each on 16 vCPUs (Intel Xeon).", "RPBE relaxation of a clean slab, 2 runs (108 atoms): 24 to 261 s each on 16 vCPUs (AMD EPYC).", "RPBE single point of a clean slab, with the search for lower states, in the DFT code (108 atoms): 226 s on 16 vCPUs (AMD EPYC).", "RPBE states of a free atom in the DFT code (1 atoms): 15 s on 8 vCPUs (AMD EPYC).", "RPBE points that settle a minimum, and its search for lower states, in the DFT code, 6 runs (109 atoms): 308 to 898 s each on 16 vCPUs (AMD EPYC, Intel Xeon).", "RPBE points that settle a saddle, and its search for lower states, in the DFT code, 9 runs (109 atoms): 138 to 1,188 s each on 16 vCPUs (AMD EPYC, Intel Xeon).", "RPBE single points that steer the search in the DFT code, 4 runs (109 atoms): 35 to 538 s each on 16 vCPUs (AMD EPYC, Intel Xeon, Intel Xeon 6975P-C).", "r²SCAN+rVV10 single points for the adatom's vibrations in the DFT code (109 atoms): 28 s on one H100.", "rev-vdW-DF2 points that settle a saddle, and its search for lower states, in the DFT code, 12 runs (109 atoms): 29 to 90 s each on one H100.", "rev-vdW-DF2 single points that steer the search in the DFT code, 3 runs (109 atoms): 14 to 19 s each on one H100.", "rev-vdW-DF2 points that settle a minimum, and its search for lower states, in the DFT code, 10 runs (109 atoms): 30 to 96 s each on one H100.", "RPBE points that settle a saddle, and its search for lower states, in the DFT code, 16 runs (109 atoms): 32 to 110 s each on one H100.", "RPBE single points that steer the search in the DFT code, 4 runs (109 atoms): 10 to 16 s each on one H100.", "RPBE points that settle a minimum, and its search for lower states, in the DFT code, 10 runs (109 atoms): 35 to 98 s each on one H100.", "r²SCAN+rVV10 points that settle a minimum, and its search for lower states, in the DFT code (109 atoms): 73 s on one H100."]}